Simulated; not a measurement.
{"material": "Pm-3m Pd₃Sn(111) on Cmcm FeAl₆(001)", "family": "joints between two conductors", "design": {"substrate": "FeAl6", "film": "Pd3Sn", "fit": 1}, "method": "One abrupt interface between two stoichiometric slabs in vacuum, at 0 K, with the film strained to the substrate. Indices are on the axes of each space group's standard setting. Each crystal was relaxed beforehand in r²SCAN+rVV10 in VASP. The learned potential PET-MAD ranked its faces and endings, and with D3 chose the arrangement, and but for magnetic metals and some other magnets set the film's thinning and inner displacements and each slab's far face, which DFT holds as they are. r²SCAN+rVV10 in our DFT code (PAW, 480 eV, dipole correction) relaxed up to 6 Å on each side of the interface, and the same atoms of each slab alone, for up to three pairs of endings. The values are those of the pair with the highest work of separation less the cost of its two cuts, which is the potential's less what the bare slabs gain in DFT.", "check_against_measurements": {"summary": "The works were compared with published values for 30 pairs. The 6 pairs of solid elements, whose values rest on estimated surface energies, were 0.27 J/m² off (root mean square), but the 24 of a metal on a carbide, nitride or boride, mostly measured as liquid drops and then raised by 28% (the median by which the solid metals' calculated surface energies exceed their liquids' measured surface tensions), were 1.3 J/m² too high on average, and their differences hardly beat predicting none (1.15 against 1.26 J/m²). The work functions of 41 faces, nearly all of elements, were 0.31 eV off, and 0.11 eV too low on average. Works between other compounds, and the distance, are unchecked. About a fifth of the library was added after this comparison: most of its magnets, ordered alloys and semimetals, every crystal of over 24 atoms, and those with Pr, Nd or a noble gas.", "properties": {"work of separation": {"bar": "missed, with an error in a change of 1.18 J/m², against a bar of 0.45 and 1.44 for predicting no change", "least_change_taken_as_resolved": "1.45 J/m²"}, "contact potential": {"bar": "missed, with an error in a change of 0.41 eV, against a bar of 0.30 and 0.82 for predicting no change", "least_change_taken_as_resolved": "0.45 eV"}}}, "warnings": ["Nothing tests how far the two crystals would react in time, or whether this interface could be grown. Other faces, endings or oxygen contents can give very different values."], "caution": "Some of these results are doubtful; see the notes after them.", "substrate": {"formula": "FeAl6", "space_group": "Cmcm", "lattice_lengths_A": [7.368, 6.39, 8.665], "face": "(001)", "cells_in_the_ending": 1, "outer_planes_before_relaxing": "Al₂, Al at 0.9 Å, FeAl₂ at 2.2 Å", "on_the_relaxed_bare_face": "each element's outermost atom lies at a depth of 0.0 Å for Al and 2.3 Å for Fe", "bare_work_function_eV": 4.65}, "film": {"formula": "Pd3Sn", "space_group": "Pm-3m", "lattice_lengths_A": [3.993, 3.993, 3.993], "face": "(111)", "cells_in_the_ending": 1, "outer_planes_before_relaxing": "Pd₃Sn, Pd₃Sn at 2.3 Å", "on_the_relaxed_bare_face": "each element's outermost atom lies at a depth of 0.0 Å for Sn and 0.0 Å for Pd", "note": "The lattice lengths are the unstrained crystal's, and the bare levels the strained film's.", "bare_work_function_eV": 4.75}, "fit": "6 cells of Pd₃Sn(111) on 7 of FeAl₆(001), with [01-1] along [310], in 164.8 Å² and 267 atoms; the film is strained by +2.8% and −3.3% in the plane and +0.4% along its normal", "values": {"work_of_separation_J_per_m2": 3.06, "shortest_distance_across_A": 2.4, "contact_potential_eV": 0.1}, "standard_errors": {}, "definitions": {"work_of_separation_J_per_m2": "The energy to part the interface into two relaxed slabs, with the film still strained.", "shortest_distance_across_A": "The shortest distance between an atom of the substrate and one of the film.", "contact_potential_eV": "The film's work function less the substrate's, on the bare faces that join."}, "search": ["the learned potential PET-MAD, with D3's dispersion, relaxed 48 placings of 3 pairs of endings, and has a work of separation of 3.31 J/m² for this one", "FeAl₆ ends, before relaxing and in one cell of its face, in Al₂, Al at 0.9 Å, FeAl₂ at 2.2 Å", "Pd₃Sn ends, before relaxing and in one cell of its face, in Pd₃Sn, Pd₃Sn at 2.3 Å"], "other_endings": ["in the same DFT with FeAl₆ ending in Al, Al₂ at 0.9 Å, Al at 1.7 Å, which ranks 0.19 J/m² behind: contact potential +0.58 eV and work of separation 2.97 J/m², with a bare work function of 4.17 eV for FeAl₆ and Pd–Al nearest across (its joined cell's furthest atom, of Pd, moved 1.06 Å)", "in the same DFT with FeAl₆ ending in Al, FeAl₂ at 1.3 Å, Al at 2.6 Å, which ranks 0.33 J/m² behind: contact potential +0.31 eV and work of separation 2.75 J/m², with a bare work function of 4.43 eV for FeAl₆ and Pd–Al nearest across (its joined cell's furthest atom, of Al, moved 1.16 Å)"], "bonding": "shortest distance across 2.40 Å (Pd–Al, the film's atom first); contacts within 1.17 times their covalent radii and 0.7 Å of both atoms' shortest: Pd–Al 30.3 per nm² at 2.40–2.94 Å, Sn–Al 3.0 per nm² at 2.80–2.87 Å", "structure": {"cell_A": [[6.256, 9.655, 0.0], [-13.94, 4.828, 0.0], [0.0, 0.0, 38.4]], "symbols": "Al Fe Al Al Al Al Al Al Fe Al Al Al Al Al Al Fe Al Al Al Al Al Al Fe Al Al Al Al Al Al Fe Al Al Al Al Al Al Fe Al Al Al Al Al Al Fe Al Al Al Al Al Al Fe Al Al Al Al Al Al Fe Al Al Al Al Al Al Fe Al Al Al Al Al Al Fe Al Al Al Al Al Al Fe Al Al Al Al Al Al Fe Al Al Al Al Al Al Fe Al Al Al Al Al Al Fe Al Al Al Al Al Al Fe Al Al Al Al Al Al Fe Al Al Al Al Al Al Fe Al Al Al Al Al Al Fe Al Al Al Al Al Al Fe Al Al Al Al Al Al Fe Al Al Al Al Al Pd Pd Pd Sn Pd Pd Pd Sn Pd Pd Pd Sn Pd Pd Pd Sn Pd Pd Pd Sn Pd Pd Pd Sn Pd Pd Pd Sn Pd Pd Pd Sn Pd Pd Pd Sn Pd Pd Pd Sn Pd Pd Pd Sn Pd Pd Pd Sn Pd Pd Pd Sn Pd Pd Pd Sn Pd Pd Pd Sn Pd Pd Pd Sn Pd Pd Pd Sn Pd Pd Pd Sn Pd Pd Pd Sn Pd Pd Pd Sn Pd Pd Pd Sn Pd Pd Pd Sn Pd Pd Pd Sn Pd Pd Pd Sn Pd Pd Pd Sn Pd Pd Pd Sn Pd Pd Pd Sn Pd Pd Pd Sn Pd Pd Pd Sn Pd Pd Pd Sn", "substrate_atoms": 147, "positions_from_the_learned_potential_A": [[-5.65, 6.5, 7.55], [-4.36, 5.02, 8.93], [-6.12, 9.1, 8.73], [-8.15, 7.34, 8.72], [-5.66, 6.53, 10.17], [-4.48, 8.81, 10.98], [-8.09, 5.69, 10.98], [-6.91, 7.97, 11.83], [-8.21, 9.47, 13.14], [-6.42, 5.36, 13.14], [-4.39, 7.11, 13.14], [-6.9, 7.95, 14.46], [-8.06, 5.68, 15.25], [-4.48, 8.73, 15.31], [-5.77, 6.59, 16.62], [-4.35, 4.87, 17.49], [-6.27, 9.29, 17.22], [-8.26, 7.51, 17.22], [-4.51, 6.18, 19.44], [-4.95, 8.81, 19.42], [-7.44, 6.1, 19.24], [-4.96, 11.33, 7.55], [-3.67, 9.85, 8.93], [-11.69, 4.27, 8.73], [-7.46, 12.17, 8.72], [-4.97, 11.36, 10.17], [-10.05, 3.99, 10.98], [-7.4, 10.51, 10.98], [-6.22, 12.79, 11.83], [-7.52, 14.3, 13.14], [-5.73, 10.18, 13.14], [-3.7, 11.94, 13.14], [-6.21, 12.78, 14.46], [-7.48, 10.57, 15.23], [-10.04, 4.02, 15.28], [-5.0, 11.41, 16.17], [-3.81, 9.82, 17.43], [-11.59, 4.33, 17.54], [-7.44, 12.28, 17.3], [-4.88, 11.57, 18.9], [-9.16, 3.94, 19.55], [-7.31, 10.73, 19.45], [-0.77, 6.5, 7.55], [0.52, 5.02, 8.93], [-1.24, 9.1, 8.73], [-3.27, 7.34, 8.72], [-0.79, 6.53, 10.17], [0.39, 8.81, 10.98], [-3.22, 5.69, 10.98], [-2.03, 7.97, 11.83], [-3.34, 9.47, 13.14], [-1.54, 5.36, 13.14], [0.48, 7.11, 13.14], [-2.02, 7.95, 14.46], [-3.31, 5.75, 15.32], [0.43, 8.73, 15.32], [-0.88, 6.58, 16.34], [0.47, 5.05, 17.48], [-1.38, 9.18, 17.32], [-3.28, 7.39, 17.53], [-1.18, 6.36, 19.09], [0.03, 8.87, 19.61], [-3.12, 3.84, 19.56], [-0.08, 11.33, 7.55], [1.21, 9.85, 8.93], [-6.81, 4.27, 8.73], [-2.58, 12.17, 8.72], [-0.1, 11.36, 10.17], [-5.17, 3.99, 10.98], [-2.53, 10.51, 10.98], [-7.6, 3.14, 11.83], [-8.9, 4.64, 13.14], [-0.85, 10.18, 13.14], [-5.08, 2.29, 13.14], [-7.59, 3.12, 14.46], [-2.6, 10.5, 15.24], [-5.16, 4.01, 15.28], [-0.1, 11.28, 16.04], [1.12, 9.8, 17.48], [-6.86, 4.15, 17.26], [-2.65, 12.11, 17.35], [-0.33, 11.37, 18.65], [-5.74, 3.91, 19.63], [-2.64, 10.3, 19.54], [-10.52, 6.5, 7.55], [-9.23, 5.02, 8.93], [-11.0, 9.1, 8.73], [0.92, 2.51, 8.72], [-10.54, 6.53, 10.17], [-9.36, 8.81, 10.98], [-12.97, 5.69, 10.98], [-11.79, 7.97, 11.83], [0.85, 4.64, 13.14], [-11.3, 5.36, 13.14], [-9.27, 7.11, 13.14], [-11.77, 7.95, 14.46], [-12.95, 5.66, 15.31], [-9.4, 8.9, 15.24], [-10.56, 6.55, 16.22], [-9.11, 5.05, 17.36], [-10.99, 9.26, 17.36], [0.87, 2.54, 17.39], [-10.19, 6.33, 19.07], [-9.06, 8.78, 19.44], [-12.75, 5.84, 19.64], [4.11, 6.5, 7.55], [-8.54, 9.85, 8.93], [3.63, 9.1, 8.73], [1.6, 7.34, 8.72], [4.09, 6.53, 10.17], [5.27, 8.81, 10.98], [1.66, 5.69, 10.98], [2.84, 7.97, 11.83], [1.54, 9.47, 13.14], [3.33, 5.36, 13.14], [-8.58, 11.94, 13.14], [2.86, 7.95, 14.46], [1.62, 5.75, 15.32], [5.25, 8.87, 15.3], [4.01, 6.68, 16.33], [-8.57, 9.96, 17.39], [3.59, 9.15, 17.53], [1.52, 7.39, 17.57], [4.03, 6.54, 19.07], [5.63, 8.76, 19.54], [1.49, 5.8, 19.69], [-1.46, 1.68, 7.55], [-0.17, 0.2, 8.93], [-1.93, 4.27, 8.73], [-3.96, 2.51, 8.72], [-1.48, 1.7, 10.17], [-0.3, 3.99, 10.98], [2.35, 10.51, 10.98], [-2.72, 3.14, 11.83], [-4.03, 4.64, 13.14], [4.02, 10.18, 13.14], [-0.21, 2.29, 13.14], [-2.71, 3.12, 14.46], [2.37, 10.45, 15.3], [-0.26, 4.0, 15.28], [-1.5, 1.71, 16.24], [-0.1, 0.21, 17.47], [-1.96, 4.25, 17.23], [-4.07, 2.44, 17.41], [-1.54, 1.58, 18.97], [-0.33, 3.88, 19.5], [2.19, 10.46, 19.58], [-4.29, 11.28, 30.74], [-1.44, 11.28, 30.75], [-3.01, 8.86, 30.75], [-0.17, 8.86, 30.85], [-1.57, 9.65, 28.5], [-4.43, 9.65, 28.49], [-2.85, 12.08, 28.49], [-5.7, 12.07, 28.52], [1.13, 8.04, 26.21], [-1.71, 8.04, 26.21], [-0.15, 10.45, 26.21], [-2.99, 10.45, 26.21], [-4.41, 11.29, 23.91], [-1.6, 11.25, 23.93], [-3.12, 8.87, 23.95], [-0.27, 8.79, 23.96], [-1.62, 9.54, 21.6], [-4.52, 9.68, 21.62], [-3.08, 12.04, 21.42], [-3.14, 7.32, 21.7], [1.4, 11.28, 30.74], [-2.01, 1.63, 30.75], [2.68, 8.86, 30.75], [5.52, 8.86, 30.85], [4.12, 9.65, 28.5], [1.26, 9.65, 28.49], [-3.42, 2.42, 28.49], [-6.27, 2.41, 28.52], [-7.12, 12.87, 26.21], [3.98, 8.04, 26.21], [-0.72, 0.8, 26.21], [2.7, 10.45, 26.21], [1.28, 11.26, 23.96], [-2.16, 1.56, 23.9], [2.6, 8.86, 23.96], [5.38, 8.81, 23.94], [3.99, 9.76, 21.2], [1.18, 9.63, 21.7], [-3.66, 2.43, 21.53], [2.61, 7.41, 21.72], [0.83, 1.62, 30.74], [-10.26, 6.45, 30.75], [-5.57, 13.69, 30.75], [-8.98, 4.03, 30.85], [-10.39, 4.83, 28.5], [-13.25, 4.82, 28.49], [-11.67, 7.25, 28.49], [-0.58, 2.41, 28.52], [-7.69, 3.21, 26.21], [-4.27, 12.87, 26.21], [-8.97, 5.62, 26.21], [-11.81, 5.62, 26.21], [0.76, 1.66, 23.91], [-10.38, 6.39, 23.89], [-5.66, 13.7, 23.91], [-9.09, 4.02, 23.83], [-10.7, 5.08, 21.24], [-13.44, 4.75, 21.7], [-11.77, 8.18, 19.42], [-5.81, 12.12, 21.66], [-7.42, 6.45, 30.74], [-4.57, 6.45, 30.75], [-6.14, 4.04, 30.75], [-3.29, 4.03, 30.85], [-4.7, 4.83, 28.5], [-7.56, 4.82, 28.49], [-5.98, 7.25, 28.49], [-8.83, 7.24, 28.52], [-2.0, 3.21, 26.21], [-4.84, 3.21, 26.21], [-3.28, 5.62, 26.21], [-6.12, 5.62, 26.21], [-7.48, 6.44, 23.83], [-4.68, 6.48, 23.89], [-6.25, 4.03, 23.87], [-3.4, 4.02, 23.92], [-4.67, 4.93, 21.61], [-7.57, 4.75, 21.38], [-6.08, 7.21, 21.05], [-6.5, 2.28, 21.75], [-1.73, 6.45, 30.74], [1.12, 6.45, 30.75], [-0.45, 4.04, 30.75], [2.4, 4.03, 30.85], [0.99, 4.83, 28.5], [-1.87, 4.82, 28.49], [-0.29, 7.25, 28.49], [-3.14, 7.24, 28.52], [-10.25, 8.04, 26.21], [0.85, 3.21, 26.21], [2.41, 5.62, 26.21], [-0.43, 5.62, 26.21], [-1.8, 6.45, 23.85], [1.03, 6.39, 23.84], [-0.65, 4.03, 23.95], [2.34, 3.98, 23.92], [0.87, 4.46, 21.71], [-1.84, 4.95, 21.31], [-0.12, 7.09, 21.28], [-0.76, 2.33, 21.79], [3.96, 6.45, 30.74], [-7.13, 11.28, 30.75], [-8.7, 8.86, 30.75], [-5.85, 8.86, 30.85], [-7.26, 9.65, 28.5], [-10.12, 9.65, 28.49], [-8.54, 12.08, 28.49], [2.55, 7.24, 28.52], [-4.56, 8.04, 26.21], [-7.4, 8.04, 26.21], [-5.84, 10.45, 26.21], [-8.68, 10.45, 26.21], [3.88, 6.42, 23.87], [-7.25, 11.25, 23.84], [-8.84, 8.84, 23.89], [-5.97, 8.83, 23.88], [-7.46, 9.48, 21.52], [-10.33, 9.75, 21.35], [-8.62, 11.96, 21.32], [-9.01, 7.18, 21.73]], "relaxed_positions_A": [[-5.65, 6.5, 7.55], [-4.36, 5.02, 8.93], [-6.12, 9.1, 8.73], [-8.15, 7.34, 8.72], [-5.66, 6.53, 10.17], [-4.48, 8.81, 10.98], [-8.09, 5.69, 10.98], [-6.91, 7.97, 11.83], [-8.21, 9.47, 13.14], [-6.42, 5.36, 13.14], [-4.39, 7.11, 13.14], [-6.9, 7.95, 14.46], [-8.06, 5.68, 15.28], [-4.49, 8.74, 15.32], [-5.77, 6.59, 16.59], [-4.34, 4.87, 17.51], [-6.25, 9.28, 17.3], [-8.26, 7.5, 17.28], [-4.41, 6.18, 19.52], [-4.89, 8.81, 19.51], [-7.47, 6.08, 19.3], [-4.96, 11.33, 7.55], [-3.67, 9.85, 8.93], [-11.69, 4.27, 8.73], [-7.46, 12.17, 8.72], [-4.97, 11.36, 10.17], [-10.05, 3.99, 10.98], [-7.4, 10.51, 10.98], [-6.22, 12.79, 11.83], [-7.52, 14.3, 13.14], [-5.73, 10.18, 13.14], [-3.7, 11.94, 13.14], [-6.21, 12.78, 14.46], [-7.47, 10.56, 15.27], [-10.05, 4.02, 15.3], [-4.99, 11.39, 16.15], [-3.78, 9.82, 17.46], [-11.61, 4.33, 17.54], [-7.46, 12.26, 17.38], [-4.96, 11.54, 18.85], [-9.21, 3.89, 19.65], [-7.32, 10.69, 19.54], [-0.77, 6.5, 7.55], [0.52, 5.02, 8.93], [-1.24, 9.1, 8.73], [-3.27, 7.34, 8.72], [-0.79, 6.53, 10.17], [0.39, 8.81, 10.98], [-3.22, 5.69, 10.98], [-2.03, 7.97, 11.83], [-3.34, 9.47, 13.14], [-1.54, 5.36, 13.14], [0.48, 7.11, 13.14], [-2.02, 7.95, 14.46], [-3.28, 5.74, 15.34], [0.41, 8.74, 15.35], [-0.87, 6.58, 16.36], [0.47, 5.04, 17.5], [-1.36, 9.19, 17.42], [-3.3, 7.38, 17.55], [-1.15, 6.42, 19.12], [0.06, 8.89, 19.7], [-3.11, 3.8, 19.66], [-0.08, 11.33, 7.55], [1.21, 9.85, 8.93], [-6.81, 4.27, 8.73], [-2.58, 12.17, 8.72], [-0.1, 11.36, 10.17], [-5.17, 3.99, 10.98], [-2.53, 10.51, 10.98], [-7.6, 3.14, 11.83], [-8.9, 4.64, 13.14], [-0.85, 10.18, 13.14], [-5.08, 2.29, 13.14], [-7.59, 3.12, 14.46], [-2.57, 10.49, 15.27], [-5.16, 4.01, 15.3], [-0.1, 11.3, 16.1], [1.14, 9.81, 17.52], [-6.83, 4.17, 17.31], [-2.64, 12.13, 17.4], [-0.3, 11.39, 18.72], [-5.73, 3.96, 19.69], [-2.66, 10.43, 19.64], [-10.52, 6.5, 7.55], [-9.23, 5.02, 8.93], [-11.0, 9.1, 8.73], [0.92, 2.51, 8.72], [-10.54, 6.53, 10.17], [-9.36, 8.81, 10.98], [-12.97, 5.69, 10.98], [-11.79, 7.97, 11.83], [0.85, 4.64, 13.14], [-11.3, 5.36, 13.14], [-9.27, 7.11, 13.14], [-11.77, 7.95, 14.46], [-12.95, 5.68, 15.33], [-9.41, 8.89, 15.28], [-10.56, 6.55, 16.25], [-9.13, 5.02, 17.41], [-11.0, 9.24, 17.46], [0.88, 2.56, 17.46], [-10.22, 6.3, 19.11], [-9.09, 8.76, 19.52], [-12.79, 5.83, 19.69], [4.11, 6.5, 7.55], [-8.54, 9.85, 8.93], [3.63, 9.1, 8.73], [1.6, 7.34, 8.72], [4.09, 6.53, 10.17], [5.27, 8.81, 10.98], [1.66, 5.69, 10.98], [2.84, 7.97, 11.83], [1.54, 9.47, 13.14], [3.33, 5.36, 13.14], [-8.58, 11.94, 13.14], [2.86, 7.95, 14.46], [1.62, 5.74, 15.36], [5.25, 8.85, 15.33], [4.01, 6.66, 16.34], [-8.57, 9.94, 17.44], [3.6, 9.14, 17.57], [1.53, 7.38, 17.63], [4.03, 6.57, 19.1], [5.56, 8.78, 19.63], [1.54, 5.79, 19.75], [-1.46, 1.68, 7.55], [-0.17, 0.2, 8.93], [-1.93, 4.27, 8.73], [-3.96, 2.51, 8.72], [-1.48, 1.7, 10.17], [-0.3, 3.99, 10.98], [2.35, 10.51, 10.98], [-2.72, 3.14, 11.83], [-4.03, 4.64, 13.14], [4.02, 10.18, 13.14], [-0.21, 2.29, 13.14], [-2.71, 3.12, 14.46], [2.37, 10.47, 15.32], [-0.27, 4.0, 15.31], [-1.49, 1.71, 16.25], [-0.1, 0.22, 17.5], [-1.94, 4.26, 17.34], [-4.03, 2.45, 17.45], [-1.53, 1.61, 18.97], [-0.32, 3.91, 19.59], [2.23, 10.49, 19.67], [-4.29, 11.31, 30.85], [-1.43, 11.31, 30.86], [-3.01, 8.89, 30.86], [-0.16, 8.89, 30.96], [-1.57, 9.68, 28.61], [-4.43, 9.68, 28.6], [-2.85, 12.11, 28.6], [-5.7, 12.1, 28.63], [1.14, 8.07, 26.32], [-1.71, 8.07, 26.32], [-0.15, 10.48, 26.32], [-2.99, 10.48, 26.32], [-4.4, 11.3, 24.03], [-1.59, 11.28, 24.04], [-3.1, 8.9, 24.05], [-0.26, 8.84, 24.08], [-1.61, 9.58, 21.67], [-4.47, 9.69, 21.7], [-3.04, 12.09, 21.63], [-3.12, 7.33, 21.81], [1.4, 11.31, 30.85], [-2.0, 1.66, 30.86], [2.68, 8.89, 30.86], [5.53, 8.89, 30.96], [4.12, 9.68, 28.61], [1.26, 9.68, 28.6], [-3.42, 2.45, 28.6], [-6.27, 2.44, 28.63], [-7.12, 12.9, 26.32], [3.98, 8.07, 26.32], [-0.71, 0.83, 26.32], [2.7, 10.48, 26.32], [1.29, 11.3, 24.06], [-2.15, 1.6, 24.0], [2.62, 8.9, 24.05], [5.41, 8.85, 24.07], [3.99, 9.75, 21.34], [1.19, 9.65, 21.78], [-3.63, 2.43, 21.67], [2.59, 7.39, 21.83], [0.83, 1.65, 30.85], [-10.25, 6.48, 30.86], [-5.57, 13.72, 30.86], [-8.98, 4.06, 30.96], [-10.38, 4.86, 28.61], [-13.24, 4.85, 28.6], [-11.67, 7.28, 28.6], [-0.58, 2.44, 28.63], [-7.68, 3.24, 26.32], [-4.27, 12.9, 26.32], [-8.96, 5.65, 26.32], [-11.81, 5.65, 26.32], [0.76, 1.67, 24.02], [-10.38, 6.43, 24.0], [-5.63, 13.72, 23.99], [-9.07, 4.07, 23.99], [-10.71, 5.08, 21.32], [-13.43, 4.75, 21.78], [-11.76, 8.17, 19.56], [-5.78, 12.11, 21.75], [-7.42, 6.48, 30.85], [-4.56, 6.48, 30.86], [-6.14, 4.07, 30.86], [-3.29, 4.06, 30.96], [-4.69, 4.86, 28.61], [-7.55, 4.85, 28.6], [-5.98, 7.28, 28.6], [-8.83, 7.27, 28.63], [-1.99, 3.24, 26.32], [-4.84, 3.24, 26.32], [-3.27, 5.65, 26.32], [-6.12, 5.65, 26.32], [-7.48, 6.5, 23.91], [-4.68, 6.51, 23.97], [-6.25, 4.08, 23.99], [-3.39, 4.06, 24.04], [-4.69, 4.92, 21.7], [-7.6, 4.79, 21.47], [-6.07, 7.19, 21.08], [-6.46, 2.33, 21.87], [-1.73, 6.48, 30.85], [1.13, 6.48, 30.86], [-0.45, 4.07, 30.86], [2.4, 4.06, 30.96], [0.99, 4.86, 28.61], [-1.87, 4.85, 28.6], [-0.29, 7.28, 28.6], [-3.14, 7.27, 28.63], [-10.24, 8.07, 26.32], [0.85, 3.24, 26.32], [2.42, 5.65, 26.32], [-0.43, 5.65, 26.32], [-1.79, 6.48, 23.95], [1.03, 6.44, 23.94], [-0.62, 4.06, 24.04], [2.33, 4.02, 24.04], [0.9, 4.51, 21.81], [-1.84, 4.92, 21.44], [-0.14, 7.1, 21.36], [-0.71, 2.33, 21.9], [3.96, 6.48, 30.85], [-7.12, 11.31, 30.86], [-8.7, 8.89, 30.86], [-5.85, 8.89, 30.96], [-7.26, 9.68, 28.61], [-10.12, 9.68, 28.6], [-8.54, 12.11, 28.6], [2.55, 7.27, 28.63], [-4.55, 8.07, 26.32], [-7.4, 8.07, 26.32], [-5.83, 10.48, 26.32], [-8.68, 10.48, 26.32], [3.89, 6.46, 23.97], [-7.24, 11.29, 23.94], [-8.84, 8.88, 24.0], [-5.96, 8.88, 24.02], [-7.41, 9.48, 21.65], [-10.27, 9.7, 21.48], [-8.63, 11.95, 21.4], [-9.02, 7.19, 21.84]], "largest_force_eV_per_A": 0.029}, "notes_on_the_results": {"warnings": ["The joined cell has rearranged, moving an atom of Al in FeAl₆ by 1.9 Å and an atom of Pd in Pd₃Sn by 2.3 Å, and another search could end elsewhere.", "The crystals have begun to react or mix, and the values include that. These atoms have lost at least half of their shortest bonds to their own crystal, and are bonded to the other: 1 Pd of Pd₃Sn (from Pd to Al)."]}, "run_times": ["structure search with the learned potential PET-MAD and D3 (267 atoms): 1,080 s on 16 vCPUs (AMD EPYC).", "r²SCAN+rVV10 relaxation of a slab in our DFT code, 7 runs (120 to 267 atoms): 69 to 1,869 s each on 16 vCPUs (AMD EPYC, Intel Xeon).", "r²SCAN+rVV10 single point of a slab in our DFT code, 3 runs (267 atoms): 221 to 402 s each on 60 vCPUs (AMD EPYC, Intel Xeon).", "r²SCAN+rVV10 single point of a slab in our DFT code, 4 runs (120 to 147 atoms): 42 to 202 s each on 16 vCPUs (AMD EPYC)."]}